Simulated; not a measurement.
{"formula": "NHS2O4Cl2", "space_group": "P2_1/c", "property": "band gap", "method": {"name": "HSE06, without phonons or spin–orbit coupling, but for the values that name the coupling", "program": "dft", "known_error": "In our tests on crystals of molecules or rare-gas atoms, HSE06's gap was 2 to 4.6 eV narrower than our G₀W₀'s and 3.8 narrower than one measured band gap, though 0.3 above one edge of absorption."}, "notes": ["HSE06's band edges were sought on its k-mesh, at points where the ground state's bands lie at or near their edges, and where its own levels pointed to a narrower gap. So a place that symmetry doesn't fix is usually taken from those bands, and is only rough.", "Coordinates of k are in the reciprocal axes of the conventional cell."], "structure": {"cell": {"a": 7.618, "b": 9.761, "c": 9.172, "beta": 110.3}, "sites": [["N", "4e", 0.1175, 0.2406, 0.2536], ["H", "4e", 0.1391, 0.2211, 0.3687], ["S", "4e", 0.0848, 0.6881, 0.3733], ["S", "4e", 0.3061, 0.2231, 0.7134], ["Cl", "4e", 0.24, 0.6394, 0.9072], ["Cl", "4e", 0.4045, 0.093, 0.1808], ["O", "4e", 0.0578, 0.6581, 0.5159], ["O", "4e", 0.1598, 0.5925, 0.294], ["O", "4e", 0.2519, 0.152, 0.5683], ["O", "4e", 0.4359, 0.1662, 0.8513]], "relaxed_in": "r²SCAN+rVV10", "starting_structure": "a measured one from the Crystallography Open Database"}, "values": {"band_gap_eV": 5.95, "gap_type": "indirect", "valence_top_at": "near k = (0.43, 0.06, −0.6)", "conduction_bottom_at": "Γ", "least_direct_gap_eV": 6.03, "least_direct_gap_at": "Γ", "band_gap_with_spin_orbit_eV": 5.95}, "ground_state": {"method": "r²SCAN+rVV10", "program": "dft", "energy_above_hull_meV_per_atom": 94, "band_gap_eV": 4.76, "magnetic_order": "none"}, "notes_on_the_results": {"notes": ["Spin–orbit coupling doesn't change the gap in r²SCAN on this structure, and so is taken not to change HSE06's."]}, "run_times": {"this_property": ["HSE06 single point with band energies (40 atoms, 8 k-points, bands at 6 k-points): 37 s on 16 vCPUs (AMD EPYC).", "r²SCAN single point, 2 runs (40 atoms): 15 s (20 k-points) and 31 s (72 k-points) on 16 vCPUs (Intel Xeon).", "r²SCAN single point with band energies, 2 runs (40 atoms, 20 k-points): 14 s (bands at 30 k-points) and 43 s (bands at 69 k-points) on 16 vCPUs.", "r²SCAN+SOC single point with band energies (40 atoms, 20 k-points, with a search for the band edges over many further k-points): 47 s on 16 vCPUs (Intel Xeon).", "Together these used 50 vCPU-minutes.", "Of these, the runs added for a study of the band edges with spin–orbit coupling (methods run: r²SCAN, r²SCAN+SOC) used 40 vCPU-minutes.", "A calculation may also rest on runs that weren't added for it."]}}